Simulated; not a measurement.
{"material": "In(101) on MoB(110) (α-MoB structure)", "family": "metal films on borides", "design": {"metal": "In(101)", "substrate": "MoB(110)"}, "interface": "In(101) on MoB(110) (α-MoB structure)", "metal_structure": "body-centred tetragonal", "model": "A clean film on a clean face, at 0 K. It is strained to a common cell with at least six of its atoms to a layer, and never to a smaller one or a multiple of that, even where the two lattices match, so it usually meets the face at many different sites. The work of adhesion is the work to part them, or twice the metal's surface energy if that is less. The contact angle follows from it by the Young–Dupré equation.", "method": "r²SCAN+rVV10 with PAW at 450 eV, in the DFT code. The learned potential PET-MAD searched for the face's reconstruction and the film's placing, and DFT relaxed the lowest that it found, with the ceramic's lower half held and the film's outer layers rigid. There is no dipole correction. Each material's crystal and surface energy, and an insulator's band edges, were calculated once beforehand, and aren't among this design's timed runs.", "check_against_measurements": {"summary": "The work of adhesion was compared with published wetting, mostly read at second hand (Samsonov 1973, Passerone 2006 and 2007, and others). Nearly all is of liquid drops, whose works were divided by 0.78, the median ratio of the liquids' measured tensions to the calculated surface energies. On 18 pairs, changes were 1.21 J/m² off, against 1.36 for predicting none. All 18 were calculated to wet fully, though 13 were measured at over 90°, perhaps on oxidised faces. Each value is then twice the metal's surface energy, whatever the substrate. With one disputed pair, Cu on TiB₂, the method is no better than predicting no change. The height is unchecked. Those pairs are all on TiB₂, ZrB₂ and HfB₂, so the other borides are unchecked, as are films of Sb, Bi and compounds.", "properties": {"work of adhesion": {"bar": "missed, with an error in a change of 1.21 J/m² where at most 0.45 was allowed, and 55% of signs right where 80% were needed", "least_change_taken_as_resolved": "1.3 J/m²"}}}, "work_of_adhesion_J_per_m2": 1.03, "work_to_part_J_per_m2": 2.04, "work_to_part_before_sides_relax_J_per_m2": 2.4, "work_to_part_by_PET_MAD_J_per_m2": 1.63, "given_back_as_sides_relax_J_per_m2": {"film": 0.21, "ceramic": 0.15}, "contact_angle_degrees": 0, "metal_surface_energy_J_per_m2": 0.52, "ceramic_surface_energy_mean_of_both_faces_J_per_m2": 3.14, "first_layer_above_highest_ceramic_atom_angstrom": 2.07, "first_layer_to_nearest_ceramic_atom": {"In–Mo": {"least_angstrom": 2.82, "mean_angstrom": 2.92, "film_atoms": 8, "film_atoms_near_the_least": 8, "near_means_within_angstrom": 0.35}, "In–B": {"least_angstrom": 2.37, "mean_angstrom": 2.77, "film_atoms": 8, "film_atoms_near_the_least": 3, "near_means_within_angstrom": 0.35}}, "in_the_top_angstrom_of_a_cell_of_the_bare_face": "4 B and 2 Mo", "area_angstrom2": 74.5, "film_principal_strains": [0.0386, -0.0561], "angle_as_laid_between_film_shortest_in_plane_bond_and_face_shortest_repeat_degrees": 85.0, "k_mesh": [3, 3, 1], "crystals": ["MoB is indexed in I41/amd, with a = 3.111 Å, c = 16.931 Å, as DFT relaxed it. It started from the Crystallography Open Database's entry 9008953, which PET-MAD relaxed first."], "structure_relaxed_by_PET_MAD": {"cell_angstrom": [[-7.64, -4.259, 0.0], [2.214, -8.517, 0.0], [0.0, 0.0, 29.241]], "elements": ["Mo", "Mo", "Mo", "Mo", "B", "B", "B", "B", "Mo", "Mo", "Mo", "Mo", "B", "B", "B", "B", "Mo", "Mo", "Mo", "Mo", "B", "B", "B", "B", "Mo", "Mo", "Mo", "Mo", "B", "B", "B", "B", "Mo", "Mo", "Mo", "Mo", "B", "B", "B", "B", "Mo", "Mo", "Mo", "Mo", "B", "B", "B", "B", "Mo", "Mo", "Mo", "Mo", "B", "B", "B", "B", "Mo", "Mo", "Mo", "Mo", "B", "B", "B", "B", "In", "In", "In", "In", "In", "In", "In", "In", "In", "In", "In", "In", "In", "In", "In", "In", "In", "In", "In", "In", "In", "In", "In", "In", "In", "In", "In", "In", "In", "In", "In", "In"], "positions_angstrom": [[-2.713, -9.8, 5.65], [-3.82, -5.542, 5.65], [-2.713, -2.976, 5.649], [-1.606, -7.235, 5.649], [-0.396, -9.177, 5.5], [-1.502, -4.918, 5.5], [-5.03, -3.6, 5.5], [-3.923, -7.859, 5.5], [-4.807, -11.476, 6.621], [-5.914, -7.217, 6.621], [-0.62, -1.301, 6.621], [0.487, -5.56, 6.621], [-0.584, -3.583, 6.202], [0.523, -7.842, 6.202], [-4.84, -9.194, 6.207], [-5.947, -4.935, 6.207], [-4.369, -3.427, 7.715], [-3.262, -7.685, 7.715], [-1.057, -9.35, 7.715], [-2.164, -5.091, 7.715], [-1.995, -2.796, 7.713], [-0.888, -7.054, 7.713], [-3.433, -9.981, 7.712], [-4.539, -5.722, 7.712], [-5.387, -9.356, 8.771], [-6.494, -5.098, 8.771], [-0.039, -3.42, 8.771], [1.068, -7.679, 8.771], [-1.274, -1.468, 8.771], [-0.167, -5.726, 8.771], [-4.153, -11.309, 8.771], [-5.26, -7.05, 8.771], [-2.748, -9.812, 9.92], [-3.851, -5.551, 9.92], [-2.683, -2.967, 9.917], [-1.576, -7.224, 9.916], [-0.331, -9.18, 9.921], [-1.447, -4.921, 9.922], [-5.092, -3.597, 9.932], [-3.978, -7.857, 9.925], [-4.868, -11.475, 10.971], [-5.973, -7.213, 10.945], [-0.56, -1.298, 10.96], [0.55, -5.553, 10.941], [-0.726, -3.596, 10.976], [0.382, -7.855, 10.986], [-4.704, -9.18, 10.98], [-5.813, -4.917, 10.992], [-4.413, -3.409, 12.086], [-3.297, -7.679, 12.084], [-1.013, -9.371, 12.064], [-2.134, -5.103, 12.081], [-2.061, -2.804, 12.265], [-0.934, -7.066, 12.218], [-3.368, -9.973, 12.288], [-4.503, -5.709, 12.225], [-5.422, -9.339, 13.094], [-6.533, -5.109, 13.124], [-0.003, -3.439, 13.084], [1.087, -7.668, 13.12], [-1.219, -1.494, 13.143], [-0.143, -5.744, 13.075], [-4.21, -11.275, 13.165], [-5.288, -7.033, 13.102], [-7.823, -4.397, 15.654], [-9.572, -7.587, 15.141], [-7.228, -9.975, 15.408], [-12.465, -8.015, 15.1], [-10.622, -10.572, 14.685], [-8.653, -13.0, 14.906], [-5.999, -7.015, 15.45], [-11.513, -13.768, 15.495], [-6.319, -6.837, 18.348], [-7.78, -9.934, 18.275], [-5.91, -12.556, 18.469], [-10.871, -10.523, 17.8], [-9.033, -13.122, 18.014], [-9.485, -7.213, 18.205], [-12.165, -13.751, 18.416], [-10.386, -16.399, 18.179], [-6.483, -4.143, 21.042], [-7.84, -7.337, 21.042], [-6.054, -9.998, 21.042], [-10.981, -7.869, 21.042], [-9.196, -10.531, 21.042], [-7.411, -13.192, 21.042], [-12.338, -11.063, 21.042], [-10.553, -13.725, 21.042], [-7.969, -5.574, 23.741], [-9.325, -8.768, 23.741], [-7.54, -11.43, 23.741], [-12.467, -9.301, 23.741], [-10.682, -11.962, 23.741], [-8.897, -14.624, 23.741], [-6.184, -8.236, 23.741], [-12.038, -15.156, 23.741]]}, "structure_relaxed_by_DFT": {"cell_angstrom": [[-7.64, -4.259, 0.0], [2.214, -8.517, 0.0], [0.0, 0.0, 29.241]], "elements": ["Mo", "Mo", "Mo", "Mo", "B", "B", "B", "B", "Mo", "Mo", "Mo", "Mo", "B", "B", "B", "B", "Mo", "Mo", "Mo", "Mo", "B", "B", "B", "B", "Mo", "Mo", "Mo", "Mo", "B", "B", "B", "B", "Mo", "Mo", "Mo", "Mo", "B", "B", "B", "B", "Mo", "Mo", "Mo", "Mo", "B", "B", "B", "B", "Mo", "Mo", "Mo", "Mo", "B", "B", "B", "B", "Mo", "Mo", "Mo", "Mo", "B", "B", "B", "B", "In", "In", "In", "In", "In", "In", "In", "In", "In", "In", "In", "In", "In", "In", "In", "In", "In", "In", "In", "In", "In", "In", "In", "In", "In", "In", "In", "In", "In", "In", "In", "In"], "positions_angstrom": [[-2.713, -9.8, 5.65], [-3.82, -5.542, 5.65], [-2.713, -2.976, 5.649], [-1.606, -7.235, 5.649], [-0.396, -9.177, 5.5], [-1.502, -4.918, 5.5], [-5.03, -3.6, 5.5], [-3.923, -7.859, 5.5], [-4.807, -11.476, 6.621], [-5.914, -7.217, 6.621], [-0.62, -1.301, 6.621], [0.487, -5.56, 6.621], [-0.584, -3.583, 6.202], [0.523, -7.842, 6.202], [-4.84, -9.194, 6.207], [-5.947, -4.935, 6.207], [-4.369, -3.427, 7.715], [-3.262, -7.685, 7.715], [-1.057, -9.35, 7.715], [-2.164, -5.091, 7.715], [-1.995, -2.796, 7.713], [-0.888, -7.054, 7.713], [-3.433, -9.981, 7.712], [-4.539, -5.722, 7.712], [-5.387, -9.356, 8.771], [-6.494, -5.098, 8.771], [-0.039, -3.42, 8.771], [1.068, -7.679, 8.771], [-1.274, -1.468, 8.771], [-0.167, -5.726, 8.771], [-4.153, -11.309, 8.771], [-5.26, -7.05, 8.771], [-2.746, -9.807, 9.905], [-3.848, -5.548, 9.902], [-2.69, -2.968, 9.902], [-1.584, -7.226, 9.901], [-0.337, -9.177, 9.908], [-1.458, -4.916, 9.912], [-5.094, -3.597, 9.913], [-3.976, -7.857, 9.913], [-4.859, -11.475, 10.963], [-5.957, -7.214, 10.954], [-0.575, -1.298, 10.958], [0.527, -5.557, 10.947], [-0.735, -3.588, 10.968], [0.379, -7.848, 10.973], [-4.7, -9.185, 10.976], [-5.814, -4.923, 10.976], [-4.437, -3.394, 12.048], [-3.318, -7.657, 12.062], [-1.002, -9.375, 12.039], [-2.121, -5.114, 12.06], [-2.066, -2.82, 12.269], [-0.956, -7.083, 12.233], [-3.376, -9.946, 12.28], [-4.494, -5.686, 12.23], [-5.439, -9.353, 13.08], [-6.539, -5.095, 13.101], [-0.004, -3.418, 13.069], [1.084, -7.669, 13.094], [-1.24, -1.49, 13.131], [-0.167, -5.742, 13.062], [-4.205, -11.268, 13.146], [-5.267, -7.024, 13.099], [-7.788, -4.39, 15.619], [-9.493, -7.629, 15.201], [-7.212, -10.046, 15.359], [-12.367, -7.934, 14.978], [-10.557, -10.629, 14.779], [-8.679, -13.142, 14.895], [-5.999, -6.976, 15.392], [-11.552, -13.723, 15.505], [-6.294, -6.718, 18.261], [-7.674, -9.841, 18.206], [-5.84, -12.425, 18.402], [-10.771, -10.453, 18.009], [-8.924, -13.058, 18.06], [-9.423, -7.182, 18.213], [-12.103, -13.605, 18.374], [-10.328, -16.32, 18.062], [-6.472, -4.224, 20.929], [-7.829, -7.418, 20.929], [-6.044, -10.079, 20.929], [-10.97, -7.95, 20.929], [-9.185, -10.612, 20.929], [-7.4, -13.273, 20.929], [-12.327, -11.144, 20.929], [-10.542, -13.806, 20.929], [-7.958, -5.655, 23.628], [-9.314, -8.849, 23.628], [-7.529, -11.511, 23.628], [-12.456, -9.382, 23.628], [-10.671, -12.043, 23.628], [-8.886, -14.705, 23.628], [-6.172, -8.317, 23.628], [-12.027, -15.237, 23.628]]}, "work_of_adhesion_is_capped": "The calculated work to part is larger than the metal's own work of cohesion, so the work of adhesion is the latter. The work to part is the interface's, and a margin of under about 0.1 J/m² doesn't settle which would break first.", "run_times": ["search of a film's placings with PET-MAD (96 atoms): 54 s on 16 vCPUs (Intel Xeon).", "r²SCAN+rVV10 relaxation of a slab, 5 runs (32 to 96 atoms): 60 to 579 s each on 16 vCPUs (AMD EPYC)."]}